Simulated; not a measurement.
{"formula": "EuZrS3", "space_group": "Pnma", "property": "optical response and colour of a metal", "method": {"name": "r²SCAN", "program": "dft", "known_error": "In our tests on 21 metals, its reflectance near 633 nm missed the measured one by 4 percentage points in the median, but by 19 to 28 in copper, TiN and AuAl₂, and in an earlier test by 38 in VN."}, "notes": ["The spectrum is that of independent particles, without local fields or spin–orbit coupling. The free electrons' damping isn't calculated, but taken as 0.1 eV. The transitions between bands are smeared by 0.1 eV, and their lifetimes, which would smooth peaks and dips, are left out.", "A reflectance is a flat surface's at normal incidence, and the colour is that of its mirror reflection in daylight. They and ε are means over polarisations. The film is free-standing and has that mean ε, and the sunlight is AM1.5G. The sphere is far smaller than the wavelength, and a value for a range is a mean over photon energy.", "These are the figures of the magnetic order that is given, and can change much with that order. The plasma energy and colour can be far off if the moments are false. r²SCAN misplaces the f levels of Eu, so the transitions from or to them are unreliable.", "The lowest plasmon is taken as the first energy at which ε₁ rises through zero with an ε₂ under 2, or under 5 if that zero is sharp. The strongest peak of energy loss can lie far higher. Over 8 eV ε₁ often grazes zero, so the plasmon can be many eV wide, and another zero could have counted. Its energy hasn't been tested against measurement.", "The remaining notes are on the crystal's structure and ground state.", "r²SCAN can make the volume of a compound of divalent Eu 5% too small.", "r²SCAN can choose the wrong magnetic order in a metal."], "caution": "Some of these results are doubtful; see the notes after them.", "values": {"unscreened_plasma_energy_of_free_electrons_eV": 0.48, "least_unscreened_plasma_energy_over_polarisations_eV": 0.14, "polarisation_of_plasmon_and_onset": "along b", "lowest_plasmon_eV": 17.93, "interband_onset_eV": null, "reflectance_percent": {"450 nm": 32, "550 nm": 25, "633 nm": 23, "650 nm": 23}, "permittivity_at_633_nm": {"ε1": 7.8, "ε2": 1.8}, "interband_ε2": {"0.5 eV": 11, "0.75 eV": 4.2, "1 eV": 4.8, "1.25 eV": 1.9, "1.5 eV": 2.0, "2 eV": 1.8, "3 eV": 7.4, "5 eV": 5.7}, "colour_CIELAB": {"L*": 58, "a*": 0, "b*": -9, "C*": 9}, "sunlight_absorbed_by_an_opaque_piece_percent": 74, "daylight_through_a_10_nm_film_percent": 72, "width_of_hyperbolic_range_eV": 0.0, "absorption_of_a_small_sphere_in_water_um2_per_um3": {"400 to 700 nm": 3.8, "700 to 1350 nm": 3.2}, "mean_interband_ε2_from_800_to_2500_nm": 4.0}, "structure": {"cell": {"a": 8.501, "b": 3.81, "c": 13.685}, "sites": [["Eu", "4c", 0.0638, 0.25, 0.1805], ["Zr", "4c", 0.3243, 0.25, 0.9463], ["S", "4c", 0.2024, 0.25, 0.7826], ["S", "4c", 0.341, 0.25, 0.5202], ["S", "4c", 0.4882, 0.25, 0.1081]], "relaxed_in": "r²SCAN", "starting_structure": "a measured one from the Crystallography Open Database"}, "measured": ["The measured optical gap is 1.09 eV, at an unstated temperature, by ultraviolet-visible-near-infrared spectroscopy, taken here to be of the form with space group Pnma (Guo et al., New Journal of Chemistry, 2016).", "A measured optical gap includes the effect of vibrations, which usually narrow it, by as much as 1 eV in the widest gaps. The exciton's binding lowers it too, and only some calculations include that. It can lie above a calculated one where the gap is indirect or forbidden, or where it is read from a Tauc plot, which depends on the kind of transition that is assumed."], "ground_state": {"method": "r²SCAN", "program": "dft", "energy_above_hull_meV_per_atom": 0, "magnetic_order": "antiferromagnetic", "kind_of_order_is_decided_in_this_method": false}, "notes_on_the_results": {"notes": ["A gap has been measured in this crystal, though the bands that are used here have none. So it may really be no metal, and the results hold only for the calculated state.", "The free electrons' plasma energy is 0.48 eV (0.5 along a, 0.6 along b and 0.1 along c). The plasmon is given for light polarised along b, where the crystal conducts best. With the transitions between bands, the lowest plasmon lies at 17.93 eV, where that polarisation's ε₁ rises through zero and ε₂, with the free electrons' part, is 0.44.", "Up to 8 eV, the mean ε₂ of the transitions between bands has local peaks of 2.6 at 1.7 eV, 9.8 at 3.2 eV and 8.7 at 6.1 eV. For light polarised along b, the ε₂ of the transitions between bands is already over 1 at 0.3 eV, the lowest energy that is looked at, so no onset is given. A clear window, in which it stays under 1 just above the plasmon, is looked for only where the plasmon lies under 5 eV.", "Between 0.5 and 5 eV, a small sphere of it in water absorbs with its most prominent peak at 1.08 eV, where its cross-section for each volume is 4.8 μm² per μm³ and ε is 4.8 + 3.6i for the polarisation that absorbs most. By 5 eV that cross-section has risen further, to 26. The sphere's plasmon needs ε₁ near −3.5 and a small ε₂.", "From 6.87 eV to 7.36 eV, ε₁ is negative for one polarisation and positive for another. But to count as hyperbolic it has to be larger in size than ε₂ in both, and no such range is 0.05 eV wide. Within that stretch it comes nearest at 7.20 eV, where ε is −0.06 + 6.9i along a, −0.36 + 6.9i along b and 0.32 + 6.8i along c.", "The remaining notes are on the crystal's structure and ground state.", "The magnetic order is undecided, since the lowest states are too close to rank with confidence.", "r²SCAN puts europium's filled 4f states too high, which often closes a gap. In that functional the crystal's electrons nearly fill whole bands, so the real one may well be a semiconductor."]}, "run_times": {"this_property": ["r²SCAN single point with independent-particle optics (20 atoms, 198 k-points, 193 empty bands, spin-polarised): 2.1 h on 16 vCPUs (AMD EPYC)."]}}